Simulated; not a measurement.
{"formula": "Cs3Ce2SnS6", "space_group": "C2/m", "property": "Bader charges", "method": {"name": "r²SCAN+rVV10, with Bader's analysis of the density", "program": "our DFT code", "known_error": "In our tests on over 100 crystals, our DFT code's and VASP's mean charges of an element differed by 0.01 e in the median, and by about 0.3 e at most, in perchlorates, where our DFT code's match a calculation with all the electrons."}, "notes": ["A Bader charge is not an oxidation state: in a salt it's usually smaller, and in an alloy it also counts how the atoms share the space.", "Our own script averages the atoms' charges, and gives any maximum of the density on a bond between two like atoms of a non-metal or metalloid to those atoms.", "Electrons between the atoms, as in an electride, count as an atom's unless the density has a maximum there.", "The values leave out spin–orbit coupling.", "The remaining notes are on the crystal's structure and ground state.", "r²SCAN leaves the 4f electron of trivalent Ce at the Fermi level, which can make an insulator a metal. A partly filled 4f shell has several states in r²SCAN, and a calculation can end in one that is up to 0.1 eV per atom above the lowest.", "r²SCAN+rVV10 can give a metal moments that are too large, or that the real one lacks, and can choose the wrong order."], "caution": "The crystal's structure or ground state is in some doubt; see the notes after the results.", "structure": {"cell": {"a": 7.308, "b": 12.643, "c": 8.303, "beta": 106.94}, "sites": [["Cs", "2a", 0, 0, 0], ["Cs", "4g", 0, 0.3403, 0], ["Ce", "4h", 0, 0.1672, 0.5], ["Sn", "2d", 0, 0.5, 0.5], ["S", "4i", 0.2143, 0, 0.683], ["S", "8j", 0.2358, 0.3264, 0.6867]], "relaxed_in": "r²SCAN+rVV10", "starting_structure": "a calculated one from the Alexandria database"}, "values": {"mean_charges_e": {"Cs": 0.79, "Ce": 1.95, "Sn": 1.08, "S": -1.22}, "mean_basin_volumes_Å3": {"Cs": 36.6, "Ce": 19.7, "Sn": 23.6, "S": 32.3}}, "ground_state": {"method": "r²SCAN+rVV10", "program": "our DFT code", "energy_above_hull_meV_per_atom": 41, "magnetic_order": "antiferromagnetic", "kind_of_order_is_decided_in_this_method": false}, "notes_on_the_results": {"notes": ["The remaining notes are on the crystal's structure and ground state.", "The magnetic order is undecided, since the states that were compared may fill their orbitals differently.", "The ground state's Fermi level lies less than 0.1 eV above a gap of about 0.3 eV, with 2 electrons between them for every 24 atoms, and less than 0.1 eV below a gap of about 0.6 eV, with 2 holes between them for every 24 atoms."]}, "run_times": {"this_property": ["Our DFT code, r²SCAN+rVV10 single point with Bader charges (24 atoms, 144 k-points, spin-polarised): 6.3 min on 16 vCPUs (Intel Xeon)."]}}